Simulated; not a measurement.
{"formula": "InP", "space_group": "P6_3mc", "property": "Seebeck coefficient against doping and temperature", "of": {"carriers": "holes"}, "method": {"name": "Boltzmann equation at a constant relaxation time, on r²SCAN's bands with spin–orbit coupling and without rVV10", "program": "The DFT code and BoltzTraP2 26.3.1"}, "notes": ["BoltzTraP2 interpolated the bands from 87 k-points that symmetry leaves distinct, and misses further points near the edges by about 2 meV.", "Each mass is that of one parabolic band with as many holes and the same conductivity or Seebeck coefficient.", "The values without an axis are for grains of all orientations side by side.", "While one sign of carrier conducts, the coefficient depends on how the relaxation time changes with energy, and not on its length. The second set of values has scattering in proportion to the density of states, which in doped crystals missed measurements by more, nearly always falling short, and sometimes had the wrong sign.", "Doping only moves the Fermi level in the static crystal's bands, which is crude at 10²¹ per cm³. Phonon drag and polarons are left out, and whether the crystal can be so doped or so heated isn't calculated.", "The remaining notes are on the crystal's structure and ground state.", "The gap in r²SCAN+rVV10 is typically 20 to 30% too narrow, by our tests."], "caution": "Some of these results are doubtful; see the notes after them.", "values": {"net_doping_per_cm3": [1e+18, 1e+19, 1e+20, 1e+21], "seebeck_coefficient_microvolt_per_K": {"300 K": [488, 297, 134, 44], "600 K": [603, 406, 221, 84], "900 K": [665, 470, 278, 118]}, "seebeck_coefficient_with_scattering_by_density_of_states_microvolt_per_K": {"300 K": [378, 201, 83, 25], "600 K": [515, 321, 152, 51], "900 K": [494, 390, 207, 74]}, "seebeck_coefficient_by_axis_microvolt_per_K": {"a": {"300 K": [482, 293, 131, 43], "600 K": [598, 401, 216, 82], "900 K": [660, 465, 274, 115]}, "c": {"300 K": [504, 310, 142, 46], "600 K": [617, 420, 233, 89], "900 K": [677, 483, 290, 123]}}, "conductivity_over_relaxation_time_1e18_per_ohm_m_s": {"300 K": [0.036, 0.36, 3.5, 34], "600 K": [0.035, 0.35, 3.5, 34], "900 K": [0.035, 0.35, 3.4, 34]}, "conductivity_over_relaxation_time_by_axis_1e18_per_ohm_m_s": {"a": {"300 K": [0.041, 0.4, 3.9, 35], "600 K": [0.038, 0.38, 3.7, 35], "900 K": [0.037, 0.36, 3.6, 34]}, "c": {"300 K": [0.027, 0.27, 2.8, 33], "600 K": [0.029, 0.29, 3.0, 33], "900 K": [0.031, 0.31, 3.1, 33]}}, "undoped_seebeck_coefficient_microvolt_per_K": {"600 K": -752, "900 K": -484}, "undoped_seebeck_coefficient_with_scattering_by_density_of_states_microvolt_per_K": {"600 K": -945, "900 K": -622}, "undoped_seebeck_coefficient_by_axis_microvolt_per_K": {"a": {"600 K": -714, "900 K": -462}, "c": {"600 K": -818, "900 K": -523}}, "undoped_conductivity_over_relaxation_time_1e18_per_ohm_m_s": {"600 K": 5.6e-05, "900 K": 0.0043}, "undoped_conductivity_over_relaxation_time_by_axis_1e18_per_ohm_m_s": {"a": {"600 K": 5.4e-05, "900 K": 0.004}, "c": {"600 K": 6.1e-05, "900 K": 0.0047}}, "undoped_carriers_of_each_sign_per_cm3": {"600 K": 190000000000000.0, "900 K": 1.6e+16}, "fermi_level_below_the_valence_band_top_eV": {"300 K": [-0.07, -0.01, 0.08, 0.3], "600 K": [-0.21, -0.09, 0.05, 0.3], "900 K": [-0.38, -0.2, -0.01, 0.28]}, "conductivity_mass_in_electron_masses": {"300 K": [0.77, 0.79, 0.8, 0.83], "600 K": [0.8, 0.8, 0.81, 0.83], "900 K": [0.82, 0.82, 0.82, 0.83]}, "seebeck_mass_in_electron_masses": {"300 K": [0.96, 1.0, 1.1, 1.5], "600 K": [1.2, 1.2, 1.2, 1.5], "900 K": [1.3, 1.3, 1.3, 1.5]}, "highest_power_factor_over_relaxation_time_1e10_W_per_m_K2_s": {"300 K": 7.0, "600 K": 24, "900 K": 47}, "doping_at_that_power_factor_per_cm3": {"300 K": 5e+20, "600 K": 8e+20, "900 K": 1e+21}, "seebeck_coefficient_at_that_power_factor_microvolt_per_K": {"300 K": 63, "600 K": 96, "900 K": 118}, "with_a_coefficient_of_at_least_100_microvolt_per_K": {"highest_power_factor_over_relaxation_time_1e10_W_per_m_K2_s": {"300 K": 6.5, "600 K": 24}, "doping_at_that_power_factor_per_cm3": {"300 K": 2e+20, "600 K": 7e+20}, "seebeck_coefficient_at_that_power_factor_microvolt_per_K": {"300 K": 100, "600 K": 100}}, "gap_of_these_bands_eV": 1.14}, "structure": {"cell": {"a": 4.155, "c": 6.82}, "sites": [["In", "2b", "1/3", "2/3", 0], ["P", "2b", "1/3", "2/3", 0.3745]], "relaxed_in": "r²SCAN+rVV10", "starting_structure": "a calculated one from the Open Quantum Materials Database"}, "ground_state": {"method": "r²SCAN+rVV10", "program": "dft", "energy_above_hull_meV_per_atom": 0, "magnetic_order": "none"}, "notes_on_the_results": {"notes": ["The bands have a gap of 1.14 eV, against a gap of 1.16 eV without spin–orbit coupling.", "Within 0.3 eV of their top, the valence bands have maxima at Γ (one valley), at Γ (one valley, 0.04 eV lower) and at Γ (one valley, 0.16 eV lower).", "At 900 K and light doping, the undoped crystal's own electrons and holes shrink the second set's values, which then hang on the gap.", "The undoped values hang on the gap, and the coefficient above all on the assumption that electrons and holes have the same relaxation time. At 600 and 900 K they hold only for a perfect crystal, since a real one's defects can outnumber so few carriers. At 600 K the coefficient can be tens of μV/K off, since the sums count no state over 18 kT from the Fermi level. At 300 K the gap is too wide for the sums to give them.", "The highest power factor is sought among the dopings of 10¹⁷ to 10²¹ per cm³ that give the coefficient the carriers' own sign, and leave the Fermi level within 0.5 eV of the gap. At 900 K it is still rising at one of those limits. At 300 and 600 K its coefficient is under 100 μV/K in size, so the carriers' own conduction of heat would leave a poor thermoelectric."], "on_the_method": {"known_error": "In our only tests with gaps over 1 eV in r²SCAN, on three oxides and TiCoSb, whose gaps reach 2.2 eV, it fell short of all 14 measured coefficients, typically by a third."}}, "run_times": {"this_property": ["r²SCAN single point, 2 runs (4 atoms): 5 s (144 k-points) and 6 s (486 k-points) on 4 vCPUs (AMD EPYC).", "r²SCAN single point with band energies, 2 runs (4 atoms, 144 k-points): 8 s (bands at 64 k-points) and 9 s (bands at 3 k-points) on 4 vCPUs.", "r²SCAN+SOC single point with band energies, 4 runs (4 atoms, 144 k-points): from 23 s (bands at 13 k-points) to 39 s (bands at 40 k-points) on 4 vCPUs (Intel Xeon), summing to 2.1 min.", "BoltzTraP2, band interpolation and Boltzmann transport (4 atoms, 14 bands, 87 irreducible k-points): 28 s on 4 vCPUs (AMD EPYC).", "BoltzTraP2, band interpolation and search for valleys (4 atoms, 14 bands, 87 irreducible k-points): 20 s on 4 vCPUs (AMD EPYC).", "Together these used 13 vCPU-minutes."]}}